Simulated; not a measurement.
{"formula": "Ti6Ru5Rh", "space_group": "Immm", "property": "relaxed structure and formation energy", "method": {"name": "r²SCAN", "program": "dft", "known_error": "On alloys and other crystals with few anions or none in our tests, it missed measured formation enthalpies by 0.05 eV per atom and volumes by 1.5% on average. Its competing phases and elements may have used any of our builds. Put on one zero, their energies agreed within 0.13 meV per atom in nine of ten, but about one magnetic run in fifty ended in another state."}, "notes": ["A learned potential took the relaxation's first steps, and DFT finished it. No distortion of lower symmetry was looked for, except any that an order of spins or orbitals brings, so the crystal may be unstable against one.", "The hull is built from a list of measured and predicted phases of these elements, in the same method. Most of those were relaxed by a learned potential and then loosely by DFT, which in a few left the potential's cell as it was.", "In our tests the cohesive energies of 22 transition metals missed by 0.4 eV per atom on average, and a compound carries its elements' errors in proportion.", "The states at the Fermi level are averaged over about 0.1 eV.", "A label such as Ti1 counts that element's sites, in the structure's order.", "The formation energy is relative to ω-Ti (lower in r²SCAN than its usual form), hcp Ru and fcc Rh.", "Our list of phases has no other structure of this formula, so none was compared."], "values": {"formation_energy_eV_per_atom": -0.832, "energy_above_hull_meV_per_atom": 3, "cohesive_energy_eV_per_atom": 6.25, "band_gap_eV": 0.0, "states_at_fermi_level_per_eV_per_atom": 0.34, "unenhanced_sommerfeld_coefficient_mJ_per_K2_per_mol_of_atoms": 0.81, "density_g_per_cm3": 8.59, "volume_Å3_per_atom": 14.43, "magnetic_order": "none", "dimensions_of_bonding": 3, "is_polar": false, "nearest_neighbours_Å": {"Ti–Ru": 2.64, "Ti–Rh": 2.67}, "neighbours": {"Ti1": "6 Ru (4 at 2.64 and 2 at 2.66 Å), 2 Rh at 2.67 Å and 6 Ti (1 at 3.03, 4 at 3.08 and 1 at 3.11 Å)", "Ti2": "7 Ru (4 at 2.65, 2 at 2.66 and 1 at 2.67 Å), 1 Rh at 2.68 Å and 6 Ti at 3.04 to 3.09 Å", "Ru1": "8 Ti (4 at 2.64 and 4 at 2.67 Å), 4 Ru at 3.07 Å and 2 Rh at 3.07 Å", "Ru2": "8 Ti (2 at 2.64 and 6 at 2.65 Å) and 6 Ru at 3.07 Å", "Ru3": "8 Ti (2 at 2.65 and 6 at 2.66 Å), 2 Rh at 3.06 Å and 4 Ru at 3.07 Å", "Rh": "8 Ti (4 at 2.67 and 4 at 2.68 Å) and 6 Ru (4 at 3.06 and 2 at 3.07 Å)"}, "lowest_mixture_of_other_formulas": [{"formula": "TiRu", "space_group": "Pm-3m", "share_of_atoms": 0.833, "formation_energy_eV_per_atom": -0.839, "structure_is_from": "the Materials Project"}, {"formula": "TiRh", "space_group": "Cmcm", "share_of_atoms": 0.167, "formation_energy_eV_per_atom": -0.814, "structure_is_by_analogy": true}], "energy_above_that_mixture_meV_per_atom": 3}, "structure": {"cell": {"a": 4.336, "b": 6.142, "c": 13.005}, "sites": [["Ti", "4g", 0, 0.2465, 0], ["Ti", "8l", 0, 0.2516, 0.3319], ["Ru", "2b", 0, 0.5, 0.5], ["Ru", "4i", 0, 0, 0.1667], ["Ru", "4j", 0.5, 0, 0.3343], ["Rh", "2c", 0.5, 0.5, 0]], "relaxed_in": "r²SCAN", "before_relaxation": {"source": "a calculated one from the Alexandria database", "space_group": "Immm", "cell": {"a": 4.368, "b": 6.173, "c": 13.063}, "sites": [["Ti", "4g", 0, 0.2466, 0], ["Ti", "8l", 0, 0.2516, 0.3321], ["Ru", "2b", 0, 0.5, 0.5], ["Ru", "4i", 0, 0, 0.1666], ["Ru", "4j", 0.5, 0, 0.334], ["Rh", "2c", 0.5, 0.5, 0]]}}, "notes_on_the_results": {"notes": ["The relaxed crystal is itself among the listed phases, one from Alexandria.", "No lower state came from starting with parallel spins."]}, "run_times": {"relaxation_and_ground_state": ["The learned potential PET-MAD, first guess at the structure, which DFT may not use (12 atoms): 12 s on 4 vCPUs (AMD EPYC).", "r²SCAN single point, 4 runs (12 atoms): from 16 s (192 k-points, light settings) to 41 s (192 k-points, spin-polarised, light settings) on 4 vCPUs (Intel Xeon), summing to 1.9 min.", "r²SCAN single point (12 atoms, 540 k-points): 20 s on 16 vCPUs (Intel Xeon).", "r²SCAN relaxation (12 atoms, 240 k-points, 5 steps): 10 s on 16 vCPUs (Intel Xeon).", "r²SCAN single point with band energies (12 atoms, 243 k-points, bands at 220 k-points): 18 s on 16 vCPUs (Intel Xeon).", "Together these used 21 vCPU-minutes."]}}